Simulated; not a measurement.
{"step": "Mo(NH2)(OH)* + H* → Mo(NH2)* + H2O*", "face": "β-Mo₂N(001)", "about": "Part of a network of reactions for the thermal atomic layer deposition of Mo2N on itself. The slab was cut from the crystal at rev-vdW-DF2's lattice (a = 4.244, c = 7.987 Å), and is 10.3 Å thick, with its lowest 67% of atoms held and Mo and N outermost. In rev-vdW-DF2 it had the lowest surface energy of 12 endings with the film's own formula, of 8 low-index faces that aren't polar, each in its smallest cell. In rev-vdW-DF2's tests of this slab with Cl, CO and an adatom, a finer k-mesh than the energies' moved an energy of adsorption by up to 0.03 eV (1.3%), a wider cell (where the site was the same) by 0.01 eV (0.4%), and more held layers by 0.01 eV (0.6%), where the percentages are of those energies' mean size. In rev-vdW-DF2 3.5% of the bulk crystal's phonon modes are imaginary, down to 125i cm⁻¹, so it may distort, though this slab didn't. By that functional's static energies this ending would take up more N wherever the film is stable, so a lone fragment here binds to a face that would probably be partly covered. Vibrations are taken on a rigid slab, so by the reduced mass the stretch of a bond to one of its N, other than H's, can be a quarter or more too low. The film is taken to be this form of the crystal, though it may grow in another, or be amorphous.", "method": "Plane-wave PAW DFT in our DFT code. rev-vdW-DF2 made the structures and vibrations, from starts that learned potentials proposed, and r²SCAN+rVV10, optB88-vdW and RPBE are single points on those structures. optB88-vdW is close kin to rev-vdW-DF2, so their agreement shows little, and RPBE has no dispersion, so it binds large fragments too weakly. A star marks what is adsorbed. Each fragment is alone in its cell on a clean face, where a film that grows is crowded and rough. Energies are electronic, with no zero-point energy unless they say so. The slab is Mo72N36, with its lowest 72 atoms held, in a cell of 1.08 nm² by 27.5 Å, with a dipole correction. Its k-mesh is 2×2 shifted for structures and 3×3 shifted for energies, which are extrapolated from a Gaussian smearing of 0.2 eV. Each energy had a search for lower electronic states. rev-vdW-DF2's also tested for a magnet, and the other methods have spin only where it found one. Wavenumbers are with the slab held still, so by the reduced mass the stretch of a bond to one of its atoms is too low, by up to about half where that atom is much the lighter. Reactants and products are each at their lowest found, and apart, from runs that aren't among those timed here. Atoms count as bonded within 1.22 times the sum of their covalent radii plus 0.1 Å, and hollows of different stacking aren't told apart.", "search": "The learned potential PET-MAD began 36 scans and 80 guesses with the bonds half made, and refined the lowest, which it also tried at 24 other places. Another learned potential climbed from 32 copies of the lowest tops. DFT tried 3 of the lowest paths, and a lower one may exist. Moves between sites and conformers are taken to be faster than the step. One calculator jumped between all these structures, which is the likely cause of any warning on its trajectory's energy.", "known_errors": ["Against 15 barriers of small molecules on Ru, Rh, Ir and NiAl, derived from measurements (three are those of functionals that match molecular beams, one of them RPBE), the mean absolute error was 0.41 eV (46% of the mean size) in rev-vdW-DF2, 0.50 (55%) in r²SCAN+rVV10, 0.35 (39%) in optB88-vdW and 0.16 (18%) in RPBE. On average rev-vdW-DF2 put the 7 from the gas 0.56 eV (77%) too low, the 5 splittings on the surface 0.29 eV (31%) too low and the 3 recombinations 0.28 eV (22%) too high. In rev-vdW-DF2, 29 differences between them of over 0.2 eV (0.87 on average) were 58% off, and 86% had the right sign. So rev-vdW-DF2 missed our pass mark (0.2 eV and 25%, with differences under 50% off and 85% right in sign). RPBE met it. Trends between faces are barely tested. No measured case had a halogen, a precursor or a large ligand, or was on Mo or a silicide.", "In all 26 whole reactions that were checked against tabulated enthalpies (of metal halides, carbonyls and RuO₄), all four methods put the way from the gaseous precursor to the film too far uphill, by a mean 1.6 to 1.9 eV a molecule (47% to 57% of the mean size). Their spread doesn't show this error, and how it's shared among the steps is unknown.", "A random 162 steps were searched again on PET-MAD alone, about three times as hard and from another seed. In rev-vdW-DF2 its top was over 0.1 eV lower (about 14% of a typical barrier) in 24, and that much higher in 11. Only 10 of the lower ones were converged saddles that lead to the products, and those were at most 0.5 eV lower.", "As a test of the program alone, VASP made r²SCAN+rVV10 single points on the same structures for 1099 steps of smaller fragments without spin. Its barriers differed from our DFT code's by a mean 0.004 eV (0.6% of their mean size), and by at most 0.03."], "outcome": "The top is a saddle that was converged on DFT's forces, with a negative curvature along its mode. DFT relaxations from its two sides gave the structures before and after it. Those could stop at 0.05 eV/Å, so either may be a shelf and no true minimum.", "top_above_the_reactants_eV": {"rev-vdW-DF2": 2.36, "r²SCAN+rVV10": 2.34, "optB88-vdW": 2.42, "RPBE": 2.39, "range": "0.08 eV, 3% of their mean size (0.08 eV without RPBE)"}, "reaction_energy_eV": {"rev-vdW-DF2": 1.74, "r²SCAN+rVV10": 1.72, "optB88-vdW": 1.77, "RPBE": 1.68, "range": "0.09 eV, 5% of their mean size (0.05 eV without RPBE)", "signs": "agree"}, "rates": {"about": "By transition-state theory, at kT/h over the highest in free energy of the top and the two sides, with no tunnelling, diffusion or count of equivalent paths. Where two fragments meet, a constant is per site, and is to be multiplied by both coverages. The adsorbate's atoms vibrate harmonically on a rigid slab, with imaginary modes and those under 50 cm⁻¹ raised to that, which understates the entropy of what is loosely bound.", "°C": [200, 300, 400], "forward": {"rev-vdW-DF2_zero_point_change_to_the_top_eV": -0.03, "rev-vdW-DF2_prefactor_over_the_top_at_300_°C_per_s": "1.6e+13", "log10_rate_constant_per_s": {"rev-vdW-DF2": [-11.7, -7.3, -4.2], "r²SCAN+rVV10": [-11.4, -7.1, -4.0], "optB88-vdW": [-12.3, -7.8, -4.6], "RPBE": [-12.0, -7.5, -4.4], "range": [0.9, 0.7, 0.6], "range_without_RPBE": [0.9, 0.7, 0.6]}}, "backward": {"rev-vdW-DF2_zero_point_change_to_the_top_eV": -0.19, "rev-vdW-DF2_prefactor_over_the_top_at_300_°C_per_s": "1.0e+12", "log10_rate_constant_per_s": {"rev-vdW-DF2": [7.4, 8.2, 8.8], "r²SCAN+rVV10": [7.4, 8.2, 8.8], "optB88-vdW": [7.1, 8.0, 8.6], "RPBE": [6.4, 7.4, 8.1], "range": [1.0, 0.8, 0.7], "range_without_RPBE": [0.3, 0.2, 0.2]}}}, "in_rev-vdW-DF2": {"apart": {"Mo(NH2)(OH)*": "Mo to 4 Mo; N to 1 Mo; O to 1 Mo", "H*": "H to 4 Mo", "Mo(NH2)*": "Mo to 5 Mo and 1 N; N to 1 Mo", "H2O*": "O to 1 Mo"}, "along_the_path": {"before": {"eV_against_the_top_on_the_structures_mesh": -1.35, "parting_Mo1–O5_Å": 2.3, "forming_O5–H7_Å": 3.14, "bonded": "Mo to 5 Mo and 1 N; N to 1 Mo; O to 1 Mo; H to 4 Mo"}, "top": {"eV_against_the_top_on_the_structures_mesh": 0.0, "parting_Mo1–O5_Å": 3.3, "forming_O5–H7_Å": 1.36, "bonded": "Mo to 5 Mo and 1 N; N to 1 Mo; O to 1 Mo; H to 2 Mo"}, "after": {"eV_against_the_top_on_the_structures_mesh": -0.53, "parting_Mo1–O5_Å": 3.31, "forming_O5–H7_Å": 0.99, "bonded": "Mo to 5 Mo and 1 N; N to 1 Mo; O to 1 Mo"}}, "at_the_top": {"bonds_to_the_slab_Å": {"Mo1–Mo(s)": [2.29, 2.54, 2.7, 3.06, 3.15], "Mo1–N(s)": [2.52], "N2–Mo(s)": [2.17], "O5–Mo(s)": [2.17], "H7–Mo(s)": [2.08, 2.12]}, "own_bonds_Å": {"Mo1–N2": 2.11, "N2–H3": 1.03, "N2–H4": 1.02, "O5–H6": 0.98}, "bader_charge_e": -0.46, "bader_charges_e": {"Mo1": 0.47, "N2": -1.2, "H3": 0.39, "H4": 0.35, "O5": -1.07, "H6": 0.53, "H7": 0.07}, "work_function_eV": {"clean": 4.15, "with_it": 3.84}, "d_band_centre_of_the_bonded_atoms_when_clean_eV": -0.33, "largest_move_of_a_slab_atom_Å": 0.33, "wavenumbers_cm-1": "1288i 122 137 156 187 197 232 348 371 417 514 627 678 700 752 760 1016 1470 3330 3425 3594", "structure_Å": "Mo1 0.00 0.00 1.06; N2 1.69 -0.91 1.93; H3 2.37 -0.31 2.41; H4 1.52 -1.76 2.48; O5 2.56 1.91 1.88; H6 2.11 2.72 2.21; H7 3.60 2.36 1.12; Mo(s) 0.65 0.16 -2.02; Mo(s) 2.17 1.72 -0.25; Mo(s) -0.95 -1.54 -0.35; N(s) -2.27 0.20 -0.02; Mo(s) -0.92 1.99 -0.22; Mo(s) 2.06 -1.21 -0.19; Mo(s) 5.11 1.75 -0.24"}}, "doubts": ["Some of these results are doubtful; see the notes after them."], "notes_on_the_results": {"doubts": ["Mo(NH2)(OH)* had the program's warning on its electronic state: density in vacuum."]}, "run_times": ["a search for a fragment's poses with the learned potential PET-MAD (114 atoms): 942 s on 16 vCPUs (AMD EPYC).", "a search for a step's saddles with the learned potential PET-MAD (115 atoms): 5,902 s on 16 vCPUs (AMD EPYC).", "rev-vdW-DF2 search for a saddle and its ends in our DFT code, with the learned potential PET-MAD choosing the steps (115 atoms): 1,853 s on 16 vCPUs (AMD EPYC).", "rev-vdW-DF2 relaxation of a slab in our DFT code (108 atoms): 56 s on 16 vCPUs (AMD EPYC).", "rev-vdW-DF2 single point on a slab in our DFT code, with a search for lower electronic states, 3 runs (108 to 115 atoms): 31 to 1,983 s each on 16 vCPUs (AMD EPYC, Intel Xeon).", "r²SCAN+rVV10 single point on a slab in our DFT code, with a search for lower electronic states, 2 runs (108 to 115 atoms): 227 to 670 s each on 16 vCPUs (AMD EPYC, Intel Xeon).", "optB88-vdW single point on a slab in our DFT code, with a search for lower electronic states, 2 runs (108 to 115 atoms): 95 to 148 s each on 16 vCPUs (Intel Xeon).", "RPBE single point on a slab in our DFT code, with a search for lower electronic states, 2 runs (108 to 115 atoms): 75 to 122 s each on 16 vCPUs (AMD EPYC, Intel Xeon).", "searches for saddles and their ends with a learned potential, and not DFT (115 atoms): 17 s on one shared H100.", "rev-vdW-DF2 force constants of an adsorbate by finite differences in our DFT code, 2 runs (115 atoms): 363 to 704 s each on 16 vCPUs (AMD EPYC, Intel Xeon)."]}